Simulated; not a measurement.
{"formula": "TiVO3", "space_group": "R3c", "property": "band gap", "method": {"name": "HSE06, without phonons or spin–orbit coupling", "program": "dft", "known_error": "In our tests on seven magnetic oxides of Ti or V, HSE06's gap was 0.9 to 2.2 eV wider than the measured one."}, "notes": ["HSE06's band edges were sought on its k-mesh, at points where the ground state's bands lie at or near their edges, and where its own levels pointed to a narrower gap. So a place that symmetry doesn't fix is usually taken from those bands, and is only rough.", "HSE06 can hold up moments and open a false gap in a compound that is really a metal, as many with one d electron or a mixed valence are.", "Coordinates of k are in the reciprocal axes of the conventional cell.", "The remaining notes are on the crystal's structure and ground state.", "r²SCAN+U can choose the wrong magnetic order, or give one to a crystal that really has none."], "caution": "The crystal's structure or ground state is in some doubt; see the notes after the results.", "values": {"band_gap_eV": 1.25, "gap_type": "indirect", "valence_top_at": "zone-boundary point k = (0, 0, 1.5)", "conduction_bottom_at": "near k = (0.11, 0.04, 0.27)", "least_direct_gap_eV": 1.67, "least_direct_gap_at": "near k = (0.11, 0.07, 0.81)", "sizes_of_the_largest_moments_within_atomic_spheres_μB": {"V": 1.99}}, "structure": {"cell": {"a": 5.079, "c": 13.974}, "sites": [["Ti", "6a", 0, 0, 0], ["V", "6a", 0, 0, 0.2004], ["O", "18b", 0.0122, 0.3688, 0.2685]], "relaxed_in": "r²SCAN+U (U = 1.4 eV on Ti and 1 eV on V)", "starting_structure": "a calculated one from the Materials Project"}, "ground_state": {"method": "r²SCAN+U", "program": "dft", "energy_above_hull_meV_per_atom": 16, "band_gap_eV": 0.78, "magnetic_order": "antiferromagnetic"}, "notes_on_the_results": {"notes": ["The remaining notes are on the crystal's structure and ground state.", "The crystal lies 16 meV per atom above another structure of this formula, one from the Materials Project in space group R-3."]}, "run_times": {"this_property": ["HSE06 single point with band energies (10 atoms, 4×4×4 k-mesh, bands at 3 k-points, spin-polarised): 54 s on 16 vCPUs (AMD EPYC).", "PBEsol+U single point (10 atoms, 3×3×3 k-mesh, spin-polarised): 3 s on 4 vCPUs (AMD EPYC).", "HSE06 single point (10 atoms, 4×4×4 k-mesh, spin-polarised): 29 s on 16 vCPUs (AMD EPYC).", "Together these used 22 vCPU-minutes."]}}